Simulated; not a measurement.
{"formula": "Na5SbS4Cl2", "space_group": "Amm2", "property": "band gap", "method": {"name": "HSE06, without phonons or spin–orbit coupling, but for the values that name the coupling", "program": "dft", "known_error": "In our tests on 150 semiconductors to which it gave 1 to 4 eV, HSE06 missed the measured gap by 0.3 eV on average, and was up to about 1 eV too narrow in ionic ones."}, "notes": ["The change that spin–orbit coupling makes to the gap is from HSE06 made self-consistent with it.", "Coordinates of k are in the reciprocal axes of the conventional cell."], "values": {"band_gap_eV": 3.36, "gap_type": "indirect", "valence_top_at": "zone-boundary point k = (0.5, 1, 0)", "conduction_bottom_at": "Γ", "least_direct_gap_eV": 3.49, "least_direct_gap_at": "zone-boundary point k = (0, 1, 0)", "band_gap_with_spin_orbit_eV": 3.36, "least_direct_gap_with_spin_orbit_eV": 3.5}, "structure": {"cell": {"a": 8.067, "b": 11.135, "c": 6.727}, "sites": [["Na", "2a", 0, 0, 0], ["Na", "8f", 0.2502, 0.1954, 0.4829], ["Sb", "2b", 0.5, 0, 0.9597], ["S", "4c", 0.2658, 0, 0.7547], ["S", "4e", 0.5, 0.1687, 0.1686], ["Cl", "4d", 0, 0.1937, 0.2184]], "relaxed_in": "r²SCAN+rVV10", "starting_structure": "a calculated one, made by putting other elements into a structure from the Materials Project or the Crystallography Open Database and relaxing it with the learned potential PET-OMat"}, "ground_state": {"method": "r²SCAN+rVV10", "program": "dft", "energy_above_hull_meV_per_atom": 33, "band_gap_eV": 2.61, "band_gap_with_spin_orbit_eV": 2.61, "magnetic_order": "none"}, "run_times": {"this_property": ["HSE06 single point with band energies, 2 runs (12 atoms): 15 s (18 k-points, bands at 2 k-points) and 26 s (36 k-points, bands at 4 k-points) on 16 vCPUs (Intel Xeon).", "HSE06+SOC single point with band energies (12 atoms, 18 k-points, bands at 2 k-points): 2.1 min on 16 vCPUs (Intel Xeon).", "Together these used 45 vCPU-minutes."]}}